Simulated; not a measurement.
{"formula": "Ca3In2Sn4", "space_group": "C2/m", "property": "relaxed structure and formation energy", "method": {"name": "r²SCAN", "program": "dft", "known_error": "On alloys and other crystals with few anions or none in our tests, it missed measured formation enthalpies by 0.05 eV per atom and volumes by 1.5% on average. Its competing phases and elements may have used any of our builds. Put on one zero, their energies agreed within 0.13 meV per atom in nine of ten, but about one magnetic run in fifty ended in another state."}, "notes": ["The values with spin–orbit coupling rest on a further run, with no atom moved. All the others leave it out.", "The hull is built from a list of measured and predicted phases of these elements, in the same method. Most of those were relaxed by a learned potential and then loosely by DFT, which in a few left the potential's cell as it was.", "The states at the Fermi level are averaged over about 0.1 eV.", "A label such as Ca1 counts that element's sites, in the structure's order.", "The formation energy is relative to fcc Ca, tetragonal In and grey Sn.", "Our list of phases has no other structure of this formula, so none was compared.", "r²SCAN puts grey tin, the reference for Sn, about 0.1 eV per atom too far below white tin, the metal (against the real difference in Mehl et al., arXiv:2010.07168). So a metal's formation energy can be about 0.1 eV too high for each Sn atom, as our fit to measured intermetallics also finds, with a wide scatter. That changes its energy above the hull only where elemental Sn is a competing phase."], "structure": {"cell": {"a": 13.016, "b": 4.501, "c": 9.708, "beta": 112.66}, "sites": [["Ca", "2a", 0, 0, 0], ["Ca", "4i", 0.3807, 0, 0.3125], ["In", "4i", 0.2987, 0, 0.6555], ["Sn", "4i", 0.0776, 0, 0.3859], ["Sn", "4i", 0.3046, 0, 0.9602]], "relaxed_in": "r²SCAN", "before_relaxation": {"source": "a guess, made by putting other elements into a structure that a learned potential had relaxed, and scaling its cell", "space_group": "C2/m", "cell": {"a": 12.673, "b": 4.631, "c": 9.443, "beta": 108.98}, "sites": [["Ca", "2a", 0, 0, 0], ["Ca", "4i", 0.3812, 0, 0.3111], ["In", "4i", 0.2939, 0, 0.6321], ["Sn", "4i", 0.0951, 0, 0.387], ["Sn", "4i", 0.2921, 0, 0.935]]}}, "values": {"formation_energy_eV_per_atom": -0.493, "energy_above_hull_meV_per_atom": 70, "cohesive_energy_eV_per_atom": 3.17, "band_gap_eV": 0.0, "states_at_fermi_level_per_eV_per_atom": 0.18, "unenhanced_sommerfeld_coefficient_mJ_per_K2_per_mol_of_atoms": 0.42, "density_g_per_cm3": 5.22, "volume_Å3_per_atom": 29.16, "magnetic_order": "none", "formation_energy_with_spin_orbit_eV_per_atom": -0.496, "band_gap_with_spin_orbit_eV": 0.0, "states_at_fermi_level_with_spin_orbit_per_eV_per_atom": 0.18, "dimensions_of_bonding": 3, "is_polar": false, "nearest_neighbours_Å": {"In–Sn": 2.88, "Sn–Sn": 2.92, "Ca–Sn": 3.17}, "neighbours": {"Ca1": "6 Sn (4 at 3.31 and 2 at 3.48 Å) [octahedron, angles 86 to 94°; 2 more Sn at 4.13 Å]", "Ca2": "7 Sn at 3.17 to 3.60 Å, 2 In at 3.34 Å and 1 Ca at 3.77 Å [1 more Sn at 4.27 Å]", "In": "4 Sn (2 at 2.88, 1 at 2.93 and 1 at 3.05 Å), 2 Ca at 3.34 Å and 2 In at 3.58 Å", "Sn1": "3 In (2 at 2.88 and 1 at 3.05 Å), 5 Ca (2 at 3.28, 1 at 3.48 and 2 at 3.56 Å) and 1 Sn at 3.53 Å [1 more Ca at 4.27 Å]", "Sn2": "2 Sn at 2.92 Å, 1 In at 2.93 Å and 5 Ca (1 at 3.17, 2 at 3.31 and 2 at 3.60 Å) [1 more Ca at 4.13 Å]"}, "lowest_mixture_of_other_formulas": [{"formula": "CaSn2", "space_group": "R-3m", "share_of_atoms": 0.667, "formation_energy_eV_per_atom": -0.548, "structure_is_by_analogy": true}, {"formula": "CaIn2", "space_group": "P6_3/mmc", "share_of_atoms": 0.333, "formation_energy_eV_per_atom": -0.594, "structure_is_from": "the Materials Project"}], "energy_above_that_mixture_meV_per_atom": 70}, "notes_on_the_results": {"notes": ["DFT reaches this structure both by itself and after a learned potential has taken the relaxation's first steps. No distortion of lower symmetry was looked for, except any that an order of spins or orbitals brings, so the crystal may be unstable against one.", "No moments survive from a start with parallel spins.", "It has no gap, as the valence and conduction bands overlap, by at least 0.53 eV.", "With spin–orbit coupling it has no gap, as the valence and conduction bands overlap by at least 0.54 eV. Without it there is none, as they overlap by at least 0.53 eV. The two overlaps come from different k-points, so a change in them needn't all be the coupling's."]}, "run_times": {"relaxation_and_ground_state": ["The learned potential PET-MAD, first guess at the structure, which DFT may not use (9 atoms): 13 s on 4 vCPUs (AMD EPYC).", "r²SCAN single point, 4 runs (9 atoms): from 11 s (120 k-points, light settings) to 17 s (120 k-points, spin-polarised, light settings) on 4 vCPUs (AMD EPYC), summing to 57 s.", "r²SCAN single point (9 atoms, 400 k-points): 12 s on 16 vCPUs (AMD EPYC).", "r²SCAN relaxation, 2 runs (9 atoms): 9 s (60 k-points, 7 steps) and 15 s (144 k-points, 8 steps) on 16 vCPUs (AMD EPYC).", "r²SCAN single point with band energies, 2 runs (9 atoms, 189 k-points): 10 s (bands at 32 k-points) and 22 s (bands at 270 k-points) on 16 vCPUs.", "r²SCAN single point with band energies (9 atoms, 189 k-points, bands at 17 k-points): 21 s on 4 vCPUs (AMD EPYC).", "r²SCAN single point with density of states (9 atoms, 81 k-points, 648-point k-mesh for the density of states): 7 s on 16 vCPUs (AMD EPYC).", "r²SCAN+SOC single point with density of states (9 atoms, 81 k-points, 648-point k-mesh for the density of states): 47 s on 16 vCPUs (AMD EPYC).", "r²SCAN+SOC single point with band energies (9 atoms, 81 k-points, bands at 12 k-points): 13 s on 16 vCPUs (AMD EPYC).", "Together these used 42 vCPU-minutes."]}}